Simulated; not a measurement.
{"formula": "CuC4N2H4Cl2", "space_group": "C2/m", "property": "band gap and magnetic moments under pressure", "method": {"name": "r²SCAN+rVV10, from cells of slightly less and more volume with the shape and atoms relaxed, at 0 K", "program": "dft", "known_error": "In our tests of r²SCAN on nine mostly stiff crystals without moments, the gap's dE/d ln V was on average 1.0 eV from the measured one and its dE/dP 7 meV per GPa, though a soft crystal's error per GPa can be many times that, and those tests say nothing of a magnet's slopes."}, "notes": ["Its molecules, chains or layers are only weakly bound to one another, so the modulus, and any slope per GPa, is rough.", "The remaining notes are on the crystal's structure and ground state.", "r²SCAN binds monovalent Cu in halides too weakly against divalent Cu and the metal, by 0.3 to 0.5 eV for each Cu atom in our tests against measurement. So it makes the real CuCl, CuBr and CuI unstable, and halides with less Cu too stable.", "Without a U, the gap in r²SCAN+rVV10 of a compound with moments on an open d shell can be several times too narrow.", "r²SCAN+rVV10 can choose the wrong magnetic order, or give one to a crystal that really has none."], "caution": "Some of these results are doubtful; see the notes after them.", "structure": {"cell": {"a": 11.844, "b": 6.785, "c": 3.653, "beta": 96.85}, "sites": [["Cu", "2a", 0, 0, 0], ["C", "8j", 0.0922, 0.3979, 0.9353], ["N", "4g", 0, 0.2964, 0], ["H", "8j", 0.1664, 0.316, 0.8782], ["Cl", "4i", 0.1523, 0, 0.4487]], "relaxed_in": "r²SCAN+rVV10", "starting_structure": "a measured one from the Crystallography Open Database"}, "values": {"gap_slope_with_pressure_meV_per_GPa": -31.5, "gap_slope_with_log_volume_eV": 0.7, "least_direct_gap_slope_with_log_volume_eV": 0.55, "log_moment_slope_with_log_volume": 0.13, "hydrostatic_bulk_modulus_GPa": 22.2}, "ground_state": {"method": "r²SCAN+rVV10", "program": "dft", "energy_above_hull_meV_per_atom": 218, "band_gap_eV": 1.4, "magnetic_order": "antiferromagnetic"}, "notes_on_the_results": {"notes": ["With 2% less and more volume (steps of 0.02 in ln V), and the shape and atoms relaxed, in the same magnetic order, the pressure changes by +0.48 and −0.40 GPa, which is a bulk modulus of 22.2 GPa. Each 1% of volume changes a by 0.44%, b by 0.05% and c by 0.47%, and the angles too.", "The r²SCAN+rVV10 gap changes by −15 meV when squeezed and by +13 meV when stretched, so dE/d ln V is 0.70 eV and dE/dP is −31.5 meV per GPa.", "The least direct gap changes by −14 meV when squeezed and by +8 meV when stretched, so its dE/d ln V is 0.55 eV and its dE/dP is −24.8 meV per GPa. The two sides differ, so that slope is rough.", "The integral of the spin density's size, which is 0.09 μB per atom, changes by −0.27% when squeezed and by +0.25% when stretched, so d ln m/d ln V is 0.13.", "A slope of under 1 eV in the volume is within the method's error, so even its sign is unsure."]}, "run_times": {"this_property": ["r²SCAN+rVV10 relaxation in a fixed cell, 11 runs (26 atoms, 150 k-points, spin-polarised): from 26 s (2 steps) to 57 s (5 steps) on 16 vCPUs (AMD EPYC), summing to 7.9 min.", "r²SCAN+rVV10 single point with band energies, 3 runs (26 atoms, 150 k-points, bands at 86 k-points, spin-polarised): 26 to 30 s each on 16 vCPUs (AMD EPYC), summing to 83 s.", "Together these used 2.5 vCPU-hours."]}}